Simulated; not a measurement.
{"property": "adsorption energy", "adsorbate": "HCl", "adsorbate_name": "hydrogen chloride", "adsorbate_formula": "HCl", "surface": "bare Ta(110)", "series": ["Adsorption of the hydrides of Si, P, S and Cl on bare Ta(110), changing the element", "Adsorption of the hydrogen halides on bare Ta(110), changing the halogen", "Adsorption of chlorinating gases on bare Ta(110), changing the gas", "Adsorption of HCl on the close-packed faces of bare metals, changing the metal"], "definition": "The energy of the slab with one adsorbate, less those of the relaxed clean slab and the free adsorbate, so that a negative one means binding. It has no zero-point, thermal or spin–orbit term.", "method": "Plane-wave PAW DFT, with a dipole correction and Gaussian smearing of 0.2 eV, extrapolated to none. r²SCAN+rVV10 relaxed the slabs at a cutoff of 570 eV with a shifted 3×3 mesh. rev-vdW-DF2, vdW-DF2 and RPBE each relaxed the lowest structure and its references again, with no search of its own (so a looser form may be lower in it) and with the slab scaled to its own lattice, at 510 eV (570 for vdW-DF2). The free adsorbate is in a box, at Γ with 0.01 eV of smearing. The DFT code's cutoffs are the middle of a smooth edge, and its single points have its search for lower electronic states. The slab's runs have no spin.", "slab": "The slab was cut from the bulk crystal, with 4 atomic layers. The lowest 2 are held at the bulk's places. Its cell has 64 Ta, and one adsorbate on one side, which is 0.81 per nm².", "search": "The learned potential PET-MAD with D3 and another learned potential proposed poses from 208 starts and 24 further moves. DFT took a few steps in 10 trials, and went on to relax 5. The search was for the whole molecule, and didn't look for its reactions, whose products may lie much lower. Starts were put in contact, so a barrier may lie between the gas and a structure here.", "known_errors": "Against 16 measured energies of NH₃ and small organic molecules on Cu, Ag, Au and Pt, r²SCAN+rVV10 failed our check. It missed them by 0.22 eV on average (31% of their mean), always binding too strongly, and changes between like cases by 0.22 eV (42%). The other methods' errors in the energies were 11% in rev-vdW-DF2, 34% in vdW-DF2 and 55% in RPBE (4 cases). None of those adsorbates had Cl. Against the RPA on its own structures, on Cu, Ru, Mo and TiN, r²SCAN+rVV10 bound molecules more strongly by 0.42 eV on average (44%, in 38 cases), and atoms and radicals by 0.45 eV (12%, in 17). rev-vdW-DF2 did so by 21% and 13%. In 70 random cases, two searches that were at least as thorough as this one differed by over 0.05 eV in five (by up to 1.2 eV, or about 50%), and in a sixth only one of them found a minimum with the molecule whole. So a lower structure is missed in a few per cent or more. In 25 cases, 1.3 to 2 times the area moved the energy by 0.02 eV on average (1%), and 0.19 at most. On ten metallic faces two more held layers moved CO's and O's energies by 0.06 eV on average (2%), and by 0.13 at most.", "adsorption_energy_eV": {"r²SCAN+rVV10": -0.35, "rev-vdW-DF2": -0.26, "vdW-DF2": -0.19, "RPBE": -0.05}, "agreement": "The 4 functionals agree on the sign. They span 0.30 eV, or 86% of r²SCAN+rVV10's value.", "lower_product_from_another_start": {"about": "So in r²SCAN+rVV10 the whole adsorbate is at best metastable. The barrier to this wasn't calculated and may be high, and other products may lie lower.", "binding": "It is split into Cl (bonded to the surface's Ta) and H (bonded to the surface's Ta). Within the adsorbate 1 Cl–H bond opened.", "energy_from_the_same_zero_eV": {"r²SCAN+rVV10": -3.97, "rev-vdW-DF2": -3.48, "vdW-DF2": -3.08, "RPBE": -2.96}}, "in_r²SCAN+rVV10": {"geometry": {"about": "A bond here is a distance within 0.4 Å of the sum of two covalent radii, or 0.3 Å with H.", "binding": "Its Cl is bonded to 1 Ta of the surface.", "bonds_to_the_surface": {"adsorbate Cl to surface Ta": {"ang": [2.72], "bond_index_ICOBI": [0.27]}}, "height_of_its_lowest_Cl_over_the_outermost_Ta_ang": 2.86, "its_most_changed_bonds_free_and_adsorbed_ang": {"Cl–H": [[1.278, 1.294]]}, "largest_move_in_the_slab_but_for_H_ang": {"Ta": 0.16}, "shortest_distance_to_its_periodic_images_ang": 10.73}, "parts_of_the_energy_eV": {"straining_the_slab": 0.09, "straining_the_adsorbate": 0.0, "joining_the_two_in_those_shapes": -0.44}, "rVV10's_term_within_the_whole_eV": -0.16, "bader_charges_e": {"net_on_the_adsorbate's_atoms": -0.03, "at_its_closest_bonds_before_and_after": {"adsorbate Cl": [-0.29, -0.35], "surface Ta": [-0.13, 0.07]}}, "dipole_of_the_free_adsorbate_debye": 1.12, "work_function_clean_and_covered_eV": [4.98, 4.5], "d_band_centre_of_the_clean_site_from_the_fermi_level_eV": {"Ta": 1.24}, "vibrations": {"about": "Harmonic and unscaled. The slab is fixed but for atoms bonded to the adsorbate (unless 6.5 or more times as heavy as their partner), so some modes are partly the slab's. The zero-point change is with all of it fixed. The adsorbed list has only modes with over 12% of their kinetic energy on the adsorbate. Modes against the surface are rough, and those under 100 cm⁻¹ aren't listed.", "free_per_cm": [2974], "adsorbed_per_cm": [2766, 328, 154, 129], "change_of_zero_point_energy_on_adsorption_eV": 0.03}, "structure": {"about": "In Å, from the slab's nearest atom, with z along the outward normal.", "cell_ang": [[11.41, 0.0, 0.0], [-3.803, 10.757, 0.0], [0.0, 0.0, 24.0]], "adsorbate": ["Cl 0.07 0.10 2.71", "H -0.65 -0.94 3.01"], "nearest_atoms_of_the_slab": ["Ta 0.00 0.00 0.00", "Ta -1.90 -2.69 -0.18", "Ta 0.95 -2.71 -0.17", "Ta -2.87 -0.01 -0.17", "Ta 2.86 -0.01 -0.17", "Ta -0.96 2.70 -0.17", "Ta 1.89 2.67 -0.17", "Ta 0.94 1.33 -2.38", "Ta -0.95 -1.34 -2.38", "Ta -0.96 -5.39 -0.15"]}}, "as_the_other_functionals_relaxed_it": {"rev-vdW-DF2": {"lattice_longer_by_percent": 0.2, "bond_from_its_Cl_to_Ta_ang": 2.78}, "vdW-DF2": {"lattice_longer_by_percent": 2.7, "binding": "No atom of it is within bonding distance of the surface, and it has no ordinary hydrogen bond.", "distance_from_its_H_to_Ta_ang": 3.16}, "RPBE": {"lattice_longer_by_percent": 1.4, "binding": "No atom of it is within bonding distance of the surface, and it has no ordinary hydrogen bond.", "distance_from_its_H_to_Ta_ang": 3.4}}, "orbital_levels_from_the_vacuum_eV": {"about": "An empty level within 1.2 eV of the vacuum is left out.", "r²SCAN+rVV10": {"free_adsorbate": {"highest_filled": -8.34}}}, "runs_below": "They are those on the slab with its adsorbate, and any that ran out of memory. The references' had like inputs, and are left out with their warnings. The first steps were stopped after six on purpose, which the DFT code can call a failure.", "run_times": ["relaxations with a learned potential, and not DFT (66 atoms): 13 s on one shared H100.", "search for poses with the learned potential PET-MAD-S 1.6.0 and D3 (66 atoms): 335 s on 16 vCPUs (AMD EPYC).", "run in the DFT code that needed more memory, 17 runs: 174 to 841 s each on 8 vCPUs (AMD EPYC).", "r²SCAN+rVV10 first steps from several poses in the DFT code, 4 runs (66 atoms): 444 to 1,989 s each on 16 vCPUs (AMD EPYC, Intel Xeon).", "r²SCAN+rVV10 relaxation, 5 runs (66 atoms): 302 to 1,301 s each on 16 vCPUs (AMD EPYC).", "r²SCAN+rVV10 forces at displaced structures, for vibrations, in the DFT code (66 atoms): 2,518 s on 16 vCPUs (AMD EPYC).", "r²SCAN+rVV10 single point (66 atoms): 840 s on 16 vCPUs (AMD EPYC).", "r²SCAN+rVV10 single point (66 atoms): 751 s on 8 vCPUs (AMD EPYC).", "rev-vdW-DF2 relaxation, 2 runs (66 atoms): 526 to 938 s each on 8 vCPUs (AMD EPYC).", "rev-vdW-DF2 single point, 2 runs (66 atoms): 233 to 344 s each on 8 vCPUs (AMD EPYC).", "vdW-DF2 relaxation, 2 runs (66 atoms): 322 to 1,414 s each on 16 vCPUs (AMD EPYC).", "vdW-DF2 single point, 2 runs (66 atoms): 313 to 316 s each on 8 vCPUs (AMD EPYC).", "RPBE relaxation, 2 runs (66 atoms): 551 to 1,543 s each on 8 vCPUs (AMD EPYC).", "RPBE single point, 2 runs (66 atoms): 193 to 257 s each on 8 vCPUs (AMD EPYC)."]}